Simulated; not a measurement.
{"formula": "KPdAlF6", "space_group": "P312", "property": "magnetic ground state among collinear orders", "method": {"name": "r²SCAN", "program": "dft", "known_error": "On insulators without a U in our tests, it told rightly whether a magnet has a net moment or is an antiferromagnet in 124 of 135, missed measured ordered moments by 0.4 μB on average, and gave an order to 9 of 22 that really have none. Its competing phases and elements may have used any of our builds. Put on one zero, their energies agreed within 0.13 meV per atom in nine of ten, but about one magnetic run in fifty ended in another state."}, "notes": ["The moments are spins alone, and a site's is that within a sphere whose radius is about 0.4 of its atom's shortest bond."], "caution": "Some of these results are doubtful; see the notes after them.", "structure": {"cell": {"a": 5.378, "c": 5.551}, "sites": [["K", "1a", 0, 0, 0], ["Pd", "1d", "1/3", "2/3", 0.5], ["Al", "1f", "2/3", "1/3", 0.5], ["F", "6l", 0.3945, 0.0503, 0.6865]], "relaxed_in": "r²SCAN", "starting_structure": "a calculated one from the Alexandria database"}, "values": {"magnetic_order": "antiferromagnetic", "kind_of_order_is_decided_in_this_method": false, "net_moment_μB_per_formula_unit": 0.0, "site_moments_μB": {"Pd": [1.43, -1.43], "F": [0.07, -0.07]}, "list_of_orders": [{"order": "the ground state's order (spins opposed in 2/3 of the Pd–Pd pairs at 5.38 Å and none at 5.55 Å)", "energy_meV_per_magnetic_atom": -0.5}, {"order": "spins opposed in 2/3 of the Pd–Pd pairs at 5.38 Å and all at 5.55 Å", "energy_meV_per_magnetic_atom": -0.5}, {"order": "spins opposed in none of the Pd–Pd pairs at 5.38 Å and all at 5.55 Å", "energy_meV_per_magnetic_atom": 0.0}, {"order": "parallel spins", "energy_meV_per_magnetic_atom": 0}]}, "ground_state": {"method": "r²SCAN", "program": "dft", "energy_above_hull_meV_per_atom": 29}, "notes_on_the_results": {"notes": ["By their coarse meshes of k-points, the list's energies can be several meV off.", "The lowest orders that were compared lie within 1 meV per magnetic atom of each other, so in this method the crystal would order only below about 10 K, if at all, unless other pairs of spins couple more strongly.", "The magnetic order is undecided, since the lowest states are too close to rank with confidence. One of them has a net moment of 2.0 μB per formula unit, and the values are for another. Spins are opposed in 2/3 of the Pd–Pd pairs at 5.38 Å and in none at 5.55 Å. The spins form alternating (100) layers, 4.7 Å apart.", "This is the lowest state found from five collinear starts. The list's distances and energies, per Pd, are from rougher runs with fewer k-points, on the structure relaxed from parallel spins. With the full k-points, and relaxed only where that promised a gain, this state lies 0.5 meV per Pd below parallel spins. Relaxing this order promised next to no gain, so its structure is the one to which the parallel start relaxed. The gap depends on the order: in r²SCAN and on the same k-points, another state, with a net moment of 2.0 μB per formula unit, has a gap that is 0.07 eV narrower. The list leaves out the state without moments, which lies at +1228.", "Without a U, the gap in r²SCAN of a compound with moments on an open d shell can be several times too narrow."]}}